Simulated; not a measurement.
{"formula": "Ti7Zn2In3", "space_group": "Fmmm", "property": "Bader charges", "method": {"name": "r²SCAN, with Bader's analysis of the density", "program": "our DFT code", "known_error": "In our tests on over 100 crystals, our DFT code's and VASP's mean charges of an element differed by 0.01 e in the median, and by about 0.3 e at most, in perchlorates, where our DFT code's match a calculation with all the electrons."}, "notes": ["Sites are numbered by element in the order of the structure's list, and are given only where an element's atoms differ by 0.05 e or more.", "A Bader charge is not an oxidation state: in a salt it's usually smaller, and in an alloy it also counts how the atoms share the space.", "Our own script averages the atoms' charges, and gives any maximum of the density on a bond between two like atoms of a non-metal or metalloid to those atoms.", "Electrons between the atoms, as in an electride, count as an atom's unless the density has a maximum there.", "The remaining notes are on the crystal's structure and ground state.", "r²SCAN can give a metal moments that are too large, or that the real one lacks, and can choose the wrong order."], "caution": "The crystal's structure or ground state is in some doubt; see the notes after the results.", "structure": {"cell": {"a": 5.766, "b": 8.606, "c": 17.233}, "sites": [["Ti", "4a", 0, 0, 0], ["Ti", "8f", 0.25, 0.25, 0.25], ["Ti", "16j", 0.25, 0.25, 0.0837], ["Zn", "8i", 0, 0, 0.1616], ["In", "4b", 0, 0, 0.5], ["In", "8i", 0, 0, 0.3268]], "relaxed_in": "r²SCAN", "starting_structure": "a calculated one from the Alexandria database"}, "values": {"mean_charges_e": {"Ti": 0.74, "Zn": -0.99, "In": -1.06}, "charges_of_unlike_sites_e": {"Ti1": 0.56, "Ti2": 0.88, "Ti3": 0.71, "In1": -1.27, "In2": -0.96}, "mean_basin_volumes_Å3": {"Ti": 14.2, "Zn": 20.1, "In": 24.6}}, "ground_state": {"method": "r²SCAN", "program": "our DFT code", "energy_above_hull_meV_per_atom": 54, "magnetic_order": "antiferromagnetic"}, "notes_on_the_results": {"notes": ["The remaining notes are on the crystal's structure and ground state.", "In its magnetic order, a distortion strains the crystal by up to 0.2% and shifts atoms by up to 0.02 Å, which is averaged out in the structure that is given."]}, "run_times": {"this_property": ["Our DFT code, r²SCAN single point with Bader charges (24 atoms, 192 k-points, spin-polarised): 3.0 min on 16 vCPUs (AMD EPYC)."]}}